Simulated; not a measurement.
{"material": "amorphous Ti₅₈Ni₃₆Y₆", "family": "amorphous metals", "design": {"base": "Ti", "second": "Y", "second_percent": 6, "third": "Ni", "third_percent": 36, "fourth": null, "fourth_percent": 0}, "nominal_atomic_percent": {"Ni": 36.0, "Ti": 58.0, "Y": 6.0}, "method": "The learned potential PET-MAD-S 1.6 cooled 6 melts of about 100 atoms (starting temperature 1400 to 1700 K) at 11 to 13 K/ps, with its pressure corrected to DFT's, to 45% of their starting temperature, and then to 300 K in a few ps. r²SCAN then relaxed each glass's atoms and volume at 0 K. So fast a quench leaves more disorder than a real glass has, and the composition may really crystallise or unmix. VASP then calculated the cells in r²SCAN at one k-point, without spin. A cell counts as relaxed if no force is over 0.15 eV/Å. A learned potential proposes how the ions follow a strain, and directions in which it slides are pinned. That can leave one cell's modulus a fifth too high. The moduli are Voigt's averages, an upper bound. Neighbours are counted within the mean of their solid-angle shells, and their means are over the atoms. The mean bond length averages each kind of bond's median. In the list of neighbours alone, the pairs of Y with any metal are instead counted up to the first minimum in each pair's radial distribution function, pooled over our metallic glasses: 3.90 Å for Ni–Y, 4.08 Å for Ti–Y and 4.48 Å for Y–Y. Those minima are broad, and cutoffs that were 0.1 Å shorter would lower the count around Y by 2%. The longest of those pairs needn't touch. The solid-angle shells leave out a large atom's furthest neighbours, so the mean coordination number is under this list's average of 12.6, and the mean bond length is shorter than it would be over this list's pairs. Counts up to those minima weren't in the check against measurements. The formation energy is from the elements' crystals and molecules, whose runs had their own cutoff and k-meshes, with no correction.", "check_against_measurements": {"summary": "Against measurements on amorphous metals, this method's mean error, and its root-mean-square error in a change, were: density 3% high and 9% (31 cases); Young's modulus 9% low and 17% (58 cases, and 2 with no value). Over amorphous materials of all sorts, they were 1% high and 2% for 50 bond lengths, and 1% high and 13% for 53 coordination numbers. No formation energy or thermal conductivity was compared. Magnetisations were compared almost only for alloys rich in Fe, Co and Ni. The spins start parallel, so a dilute alloy can keep a moment here and really be no ferromagnet, as Co₄₅Y₅₅ did, with 0.12 T.", "properties": {"density": {"bar": "missed, with an error in a change of 9%, against a bar of 5.5% and 80% for predicting no change", "least_change_taken_as_resolved": "10%"}, "Young's modulus": {"bar": "missed, with an error in a change of 17% (20% among films), against a bar of 11% and 81% for predicting no change", "least_change_taken_as_resolved": "22%"}}}, "density_g_per_cm3": {"mean": 5.842, "standard_error": 0.004, "cells": 6}, "youngs_modulus_gpa": null, "mean_coordination": {"mean": 12.227, "standard_error": 0.063, "cells": 6}, "mean_bond_length_angstrom": {"mean": 2.791, "standard_error": 0.004, "cells": 6}, "formation_energy_ev_per_atom": {"mean": -0.18, "standard_error": 0.003, "cells": 6}, "reuss_lower_bound_on_youngs_modulus_gpa": null, "neighbours": {"Ni": {"Ni": {"number": 2.481, "median_distance_angstrom": 2.583}, "Ti": {"number": 7.194, "median_distance_angstrom": 2.597}, "Y": {"number": 1.116, "median_distance_angstrom": 2.961}}, "Ti": {"Ni": {"number": 4.466, "median_distance_angstrom": 2.597}, "Ti": {"number": 7.736, "median_distance_angstrom": 2.931}, "Y": {"number": 0.994, "median_distance_angstrom": 3.332}}, "Y": {"Ni": {"number": 6.694, "median_distance_angstrom": 2.961}, "Ti": {"number": 9.611, "median_distance_angstrom": 3.332}, "Y": {"number": 1.667, "median_distance_angstrom": 3.618}}}, "notes_on_the_results": {"why_null": "Values of youngs_modulus_gpa and reuss_lower_bound_on_youngs_modulus_gpa that aren't known to be sound are left out."}, "run_times": ["melt and quench on the learned potential PET-MAD-S 1.6 (with VASP's single points, to correct its pressure), 6 runs (100 atoms): 3,153 to 7,199 s each on 4 vCPUs (AMD EPYC, Intel Xeon).", "r²SCAN relaxation in VASP, 6 runs (100 atoms): 1,066 to 4,505 s each on 16 vCPUs (AMD EPYC, Intel Xeon).", "r²SCAN elastic constants in VASP, 6 runs (100 atoms): 1,606 to 2,290 s each on 16 vCPUs (AMD EPYC, Intel Xeon)."]}